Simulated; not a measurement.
{"material": "Fm-3m ThGe(100) on Pnma PtSi(100)", "family": "joints between two conductors", "design": {"substrate": "PtSi", "film": "ThGe", "fit": 1}, "method": "One abrupt interface between two stoichiometric slabs in vacuum, at 0 K, with the film strained to the substrate. Indices are on the axes of each space group's standard setting. Each crystal was relaxed beforehand in r²SCAN+rVV10 in VASP. The learned potential PET-MAD ranked its faces and endings, and with D3 chose the arrangement, and but for magnetic metals and some other magnets set the film's thinning and inner displacements and each slab's far face, which DFT holds as they are. r²SCAN+rVV10 in our DFT code (PAW, 480 eV, dipole correction) relaxed up to 6 Å on each side of the interface, and the same atoms of each slab alone, for up to three pairs of endings. The values are those of the pair with the highest work of separation less the cost of its two cuts, which is the potential's less what the bare slabs gain in DFT.", "check_against_measurements": {"summary": "The works were compared with published values for 30 pairs. The 6 pairs of solid elements, whose values rest on estimated surface energies, were 0.27 J/m² off (root mean square), but the 24 of a metal on a carbide, nitride or boride, mostly measured as liquid drops and then raised by 28% (the median by which the solid metals' calculated surface energies exceed their liquids' measured surface tensions), were 1.3 J/m² too high on average, and their differences hardly beat predicting none (1.15 against 1.26 J/m²). The work functions of 41 faces, nearly all of elements, were 0.31 eV off, and 0.11 eV too low on average. Works between other compounds, and the distance, are unchecked. About a fifth of the library was added after this comparison: most of its magnets, ordered alloys and semimetals, every crystal of over 24 atoms, and those with Pr, Nd or a noble gas.", "properties": {"work of separation": {"bar": "missed, with an error in a change of 1.18 J/m², against a bar of 0.45 and 1.44 for predicting no change", "least_change_taken_as_resolved": "1.45 J/m²"}, "contact potential": {"bar": "missed, with an error in a change of 0.41 eV, against a bar of 0.30 and 0.82 for predicting no change", "least_change_taken_as_resolved": "0.45 eV"}}}, "warnings": ["Nothing tests how far the two crystals would react in time, or whether this interface could be grown. Other faces, endings or oxygen contents can give very different values."], "substrate": {"formula": "PtSi", "space_group": "Pnma", "lattice_lengths_A": [5.611, 3.606, 5.932], "face": "(100)", "cells_in_the_ending": 1, "outer_planes_before_relaxing": "Si, Pt₂ at 1.0 Å, Si at 2.0 Å, Si at 2.8 Å", "on_the_relaxed_bare_face": "each element's outermost atom lies at a depth of 0.0 Å for Si and 0.8 Å for Pt", "bare_work_function_eV": 5.19}, "film": {"formula": "ThGe", "space_group": "Fm-3m", "lattice_lengths_A": [6.074, 6.074, 6.074], "face": "(100)", "cells_in_the_ending": 1, "outer_planes_before_relaxing": "ThGe, ThGe at 3.0 Å", "on_the_relaxed_bare_face": "each element's outermost atom lies at a depth of 0.0 Å for Ge and 0.1 Å for Th", "note": "The lattice lengths are the unstrained crystal's, and the bare levels the strained film's.", "bare_work_function_eV": 3.85}, "fit": "6 cells of ThGe(100) on 5 of PtSi(100), with [001] along [001], in 107.0 Å² and 148 atoms; the film is strained by −1.1% and −2.4% in the plane and +0.4% along its normal", "values": {"work_of_separation_J_per_m2": 2.33, "shortest_distance_across_A": 2.33, "contact_potential_eV": -1.34}, "standard_errors": {}, "definitions": {"work_of_separation_J_per_m2": "The energy to part the interface into two relaxed slabs, with the film still strained.", "shortest_distance_across_A": "The shortest distance between an atom of the substrate and one of the film.", "contact_potential_eV": "The film's work function less the substrate's, on the bare faces that join."}, "search": ["the learned potential PET-MAD, with D3's dispersion, relaxed 32 placings, and has a work of separation of 2.42 J/m² for this one", "PtSi ends, before relaxing and in one cell of its face, in Si, Pt₂ at 1.0 Å, Si at 2.0 Å, Si at 2.8 Å", "ThGe ends, before relaxing and in one cell of its face, in ThGe, ThGe at 3.0 Å"], "other_endings": [], "bonding": "shortest distance across 2.33 Å (Ge–Si, the film's atom first); contacts within 1.17 times their covalent radii and 0.7 Å of both atoms' shortest: Ge–Si 2.8 per nm² at 2.33–2.48 Å, Ge–Pt 4.7 per nm² at 2.58–2.80 Å, Th–Si 5.6 per nm² at 2.72–3.17 Å, Th–Pt 7.5 per nm² at 3.05–3.31 Å", "structure": {"cell_A": [[0.0, 5.932, 0.0], [-18.031, 0.0, 0.0], [0.0, 0.0, 38.4]], "symbols": "Si Pt Pt Si Si Pt Pt Si Si Pt Pt Si Si Pt Pt Si Si Pt Pt Si Si Pt Pt Si Si Pt Pt Si Si Pt Pt Si Si Pt Pt Si Si Pt Pt Si Si Pt Pt Si Si Pt Pt Si Si Pt Pt Si Si Pt Pt Si Si Pt Pt Si Si Pt Pt Si Si Pt Pt Si Si Pt Pt Si Si Pt Pt Si Si Pt Pt Si Si Pt Pt Si Si Pt Pt Si Si Pt Pt Si Si Pt Pt Si Si Pt Pt Si Th Ge Th Ge Th Ge Th Ge Th Ge Th Ge Th Ge Th Ge Th Ge Th Ge Th Ge Th Ge Th Ge Th Ge Th Ge Th Ge Th Ge Th Ge Th Ge Th Ge Th Ge Th Ge Th Ge Th Ge", "substrate_atoms": 100, "positions_from_the_learned_potential_A": [[-13.53, 0.51, 7.1], [-11.73, 1.81, 7.91], [-13.53, 4.21, 8.02], [-11.73, 5.47, 8.86], [-13.53, 2.47, 9.69], [-11.73, 1.11, 10.75], [-13.53, 4.75, 10.84], [-11.73, 3.41, 11.71], [-13.52, 0.49, 12.58], [-11.72, 1.82, 13.55], [-13.52, 4.11, 13.6], [-11.72, 5.44, 14.57], [-13.54, 2.52, 15.38], [-11.73, 1.13, 16.3], [-13.54, 4.79, 16.46], [-11.78, 3.41, 17.27], [-13.51, 0.37, 18.31], [-11.75, 1.79, 19.08], [-13.44, 4.16, 19.61], [-11.5, 5.56, 20.1], [-9.93, 0.51, 7.1], [-8.12, 1.81, 7.91], [-9.92, 4.21, 8.02], [-8.12, 5.47, 8.86], [-9.92, 2.47, 9.69], [-8.12, 1.11, 10.75], [-9.92, 4.75, 10.84], [-8.12, 3.41, 11.71], [-9.92, 0.49, 12.58], [-8.11, 1.82, 13.55], [-9.92, 4.11, 13.6], [-8.11, 5.44, 14.57], [-9.9, 2.47, 15.38], [-8.1, 1.17, 16.37], [-9.9, 4.78, 16.29], [-8.11, 3.43, 17.44], [-9.96, 0.51, 18.11], [-8.22, 1.76, 19.25], [-10.08, 4.03, 18.93], [-8.42, 5.25, 19.95], [-6.32, 0.51, 7.1], [-4.52, 1.81, 7.91], [-6.32, 4.21, 8.02], [-4.51, 5.47, 8.86], [-6.32, 2.47, 9.69], [-4.51, 1.11, 10.75], [-6.32, 4.75, 10.84], [-4.51, 3.41, 11.71], [-6.31, 0.49, 12.58], [-4.51, 1.82, 13.55], [-6.31, 4.11, 13.6], [-4.51, 5.44, 14.57], [-6.3, 2.51, 15.42], [-4.52, 1.16, 16.31], [-6.36, 4.8, 16.47], [-4.56, 3.49, 17.41], [-6.38, 0.47, 18.32], [-4.53, 1.82, 19.08], [-6.35, 4.15, 19.39], [-4.5, 5.59, 20.14], [-2.71, 0.51, 7.1], [-0.91, 1.81, 7.91], [-2.71, 4.21, 8.02], [-0.91, 5.47, 8.86], [-2.71, 2.47, 9.69], [-0.91, 1.11, 10.75], [-2.71, 4.75, 10.84], [-0.91, 3.41, 11.71], [-2.7, 0.49, 12.58], [-0.9, 1.82, 13.55], [-2.7, 4.11, 13.6], [-0.9, 5.44, 14.57], [-2.73, 2.51, 15.43], [-0.94, 1.18, 16.41], [-2.72, 4.79, 16.46], [-0.9, 3.43, 17.44], [-2.7, 0.47, 18.32], [-0.79, 1.75, 19.23], [-2.7, 4.09, 19.31], [-0.64, 5.25, 19.88], [-17.14, 0.51, 7.1], [-15.34, 1.81, 7.91], [-17.14, 4.21, 8.02], [-15.33, 5.47, 8.86], [-17.13, 2.47, 9.69], [-15.33, 1.11, 10.75], [-17.14, 4.75, 10.84], [-15.33, 3.41, 11.71], [-17.13, 0.49, 12.58], [-15.33, 1.82, 13.55], [-17.13, 4.11, 13.6], [-15.33, 5.44, 14.57], [-17.15, 2.47, 15.4], [-15.34, 1.12, 16.31], [-17.18, 4.81, 16.29], [-15.3, 3.42, 17.29], [-17.05, 0.47, 18.14], [-15.26, 1.77, 19.11], [-16.95, 4.01, 18.97], [-15.46, 5.48, 20.08], [-16.47, 0.15, 31.11], [-16.47, 3.12, 31.3], [-16.47, 3.12, 28.15], [-16.47, 0.15, 28.18], [-16.48, 0.18, 25.2], [-16.49, 3.14, 25.0], [-16.53, 2.99, 21.83], [-16.5, 5.92, 22.25], [-4.45, 0.15, 31.11], [-4.44, 3.12, 31.3], [-4.45, 3.12, 28.15], [-4.45, 0.15, 28.18], [-4.43, 0.15, 25.29], [-4.46, 3.12, 25.06], [-4.47, 3.07, 21.97], [-4.43, 0.11, 22.41], [-1.44, 3.12, 31.11], [-1.44, 0.15, 31.3], [-1.44, 0.15, 28.15], [-1.45, 3.12, 28.18], [-1.46, 3.11, 25.16], [-1.43, 0.15, 25.21], [-1.52, 0.19, 22.34], [-1.51, 3.09, 21.55], [-10.46, 0.15, 31.11], [-10.46, 3.12, 31.3], [-10.46, 3.12, 28.15], [-10.46, 0.15, 28.18], [-10.48, 0.16, 25.21], [-10.45, 3.13, 24.99], [-10.49, 3.0, 21.78], [-10.4, 0.02, 22.26], [-7.45, 3.12, 31.11], [-7.45, 0.15, 31.3], [-7.45, 0.15, 28.15], [-7.46, 3.12, 28.18], [-7.45, 3.12, 25.15], [-7.48, 0.16, 25.19], [-7.35, 0.21, 22.3], [-7.45, 3.12, 21.57], [-13.46, 3.12, 31.11], [-13.46, 0.15, 31.3], [-13.46, 0.15, 28.15], [-13.47, 3.12, 28.18], [-13.46, 3.15, 25.13], [-13.47, 0.19, 25.16], [-13.48, 0.19, 22.22], [-13.51, 3.13, 21.92]], "relaxed_positions_A": [[-13.53, 0.51, 7.1], [-11.73, 1.81, 7.91], [-13.53, 4.21, 8.02], [-11.73, 5.47, 8.86], [-13.53, 2.47, 9.69], [-11.73, 1.11, 10.75], [-13.53, 4.75, 10.84], [-11.73, 3.41, 11.71], [-13.52, 0.49, 12.58], [-11.72, 1.82, 13.55], [-13.52, 4.11, 13.6], [-11.72, 5.44, 14.57], [-13.52, 2.51, 15.39], [-11.7, 1.16, 16.3], [-13.52, 4.83, 16.49], [-11.78, 3.43, 17.32], [-13.52, 0.35, 18.39], [-11.75, 1.78, 19.13], [-13.51, 4.12, 19.77], [-11.54, 5.53, 20.11], [-9.93, 0.51, 7.1], [-8.12, 1.81, 7.91], [-9.92, 4.21, 8.02], [-8.12, 5.47, 8.86], [-9.92, 2.47, 9.69], [-8.12, 1.11, 10.75], [-9.92, 4.75, 10.84], [-8.12, 3.41, 11.71], [-9.92, 0.49, 12.58], [-8.11, 1.82, 13.55], [-9.92, 4.11, 13.6], [-8.11, 5.44, 14.57], [-9.9, 2.48, 15.38], [-8.11, 1.17, 16.37], [-9.9, 4.8, 16.29], [-8.12, 3.45, 17.44], [-9.96, 0.52, 18.14], [-8.18, 1.77, 19.21], [-10.07, 4.05, 18.98], [-8.37, 5.28, 19.94], [-6.32, 0.51, 7.1], [-4.52, 1.81, 7.91], [-6.32, 4.21, 8.02], [-4.51, 5.47, 8.86], [-6.32, 2.47, 9.69], [-4.51, 1.11, 10.75], [-6.32, 4.75, 10.84], [-4.51, 3.41, 11.71], [-6.31, 0.49, 12.58], [-4.51, 1.82, 13.55], [-6.31, 4.11, 13.6], [-4.51, 5.44, 14.57], [-6.31, 2.52, 15.41], [-4.51, 1.18, 16.28], [-6.34, 4.82, 16.46], [-4.51, 3.53, 17.38], [-6.33, 0.5, 18.31], [-4.5, 1.86, 19.04], [-6.27, 4.17, 19.38], [-4.5, 5.67, 20.16], [-2.71, 0.51, 7.1], [-0.91, 1.81, 7.91], [-2.71, 4.21, 8.02], [-0.91, 5.47, 8.86], [-2.71, 2.47, 9.69], [-0.91, 1.11, 10.75], [-2.71, 4.75, 10.84], [-0.91, 3.41, 11.71], [-2.7, 0.49, 12.58], [-0.9, 1.82, 13.55], [-2.7, 4.11, 13.6], [-0.9, 5.44, 14.57], [-2.7, 2.52, 15.41], [-0.91, 1.18, 16.37], [-2.67, 4.82, 16.46], [-0.89, 3.45, 17.44], [-2.68, 0.5, 18.31], [-0.83, 1.77, 19.21], [-2.73, 4.16, 19.37], [-0.64, 5.28, 19.94], [-17.14, 0.51, 7.1], [-15.34, 1.81, 7.91], [-17.14, 4.21, 8.02], [-15.33, 5.47, 8.86], [-17.13, 2.47, 9.69], [-15.33, 1.11, 10.75], [-17.14, 4.75, 10.84], [-15.33, 3.41, 11.71], [-17.13, 0.49, 12.58], [-15.33, 1.82, 13.55], [-17.13, 4.11, 13.6], [-15.33, 5.44, 14.57], [-17.15, 2.48, 15.38], [-15.34, 1.16, 16.29], [-17.14, 4.8, 16.29], [-15.26, 3.43, 17.32], [-17.07, 0.52, 18.14], [-15.28, 1.78, 19.12], [-16.96, 4.05, 18.98], [-15.49, 5.53, 20.11], [-16.5, 0.14, 31.17], [-16.5, 3.1, 31.36], [-16.5, 3.1, 28.21], [-16.51, 0.14, 28.24], [-16.5, 0.13, 25.2], [-16.53, 3.09, 25.13], [-16.49, 3.08, 21.84], [-16.53, 6.03, 22.3], [-4.48, 0.14, 31.17], [-4.48, 3.1, 31.36], [-4.48, 3.1, 28.21], [-4.49, 0.14, 28.24], [-4.49, 0.12, 25.29], [-4.49, 3.07, 25.13], [-4.49, 3.05, 21.94], [-4.49, 0.1, 22.46], [-1.48, 3.1, 31.17], [-1.48, 0.14, 31.36], [-1.48, 0.14, 28.21], [-1.48, 3.1, 28.24], [-1.48, 3.11, 25.18], [-1.46, 0.13, 25.26], [-1.57, 0.18, 22.36], [-1.5, 3.07, 21.59], [-10.49, 0.14, 31.17], [-10.49, 3.1, 31.36], [-10.49, 3.1, 28.21], [-10.5, 0.14, 28.24], [-10.5, 0.13, 25.2], [-10.47, 3.09, 25.13], [-10.52, 3.07, 21.84], [-10.48, 0.09, 22.3], [-7.49, 3.1, 31.17], [-7.49, 0.14, 31.36], [-7.49, 0.14, 28.21], [-7.49, 3.1, 28.24], [-7.5, 3.11, 25.18], [-7.51, 0.13, 25.26], [-7.41, 0.18, 22.35], [-7.48, 3.06, 21.59], [-13.5, 3.1, 31.17], [-13.5, 0.14, 31.36], [-13.5, 0.14, 28.21], [-13.5, 3.1, 28.24], [-13.5, 3.16, 25.15], [-13.5, 0.19, 25.23], [-13.51, 0.31, 22.22], [-13.51, 3.26, 22.2]], "largest_force_eV_per_A": 0.012}, "run_times": ["structure search with the learned potential PET-MAD and D3 (148 atoms): 175 s on 16 vCPUs (Intel Xeon).", "r²SCAN+rVV10 relaxation of a slab in our DFT code, 3 runs (48 to 148 atoms): 101 to 828 s each on 16 vCPUs (AMD EPYC).", "r²SCAN+rVV10 single point of a slab in our DFT code, 3 runs (48 to 148 atoms): 90 to 270 s each on 16 vCPUs (AMD EPYC, Intel Xeon)."]}